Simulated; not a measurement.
{"formula": "RbOH·H2O", "space_group": "Cmc2_1", "property": "point defect", "of": {"defect": "O vacancy", "site": ["O", "4a", 0, 0.4666, 0.1015]}, "method": {"name": "HSE06 supercell at one k-point, with the atoms held where r²SCAN left them after a search in PBEsol, and corrected for its size", "program": "VASP 6.6.1, with our DFT code for the band gap and the permittivities, and pydefect 0.10.1 for the correction", "known_error": "Seven anion vacancies' levels were 0.5 eV from measured ones on average."}, "notes": ["The remaining notes are on the crystal's structure and ground state.", "The gap in r²SCAN is typically 20 to 30% too narrow, by our tests."], "caution": "Some of these results are doubtful; see the notes after them.", "structure": {"cell": {"a": 4.225, "b": 10.909, "c": 5.973}, "sites": [["Rb", "4a", 0, 0.1526, 0], ["O", "4a", 0, 0.1592, 0.4905], ["O", "4a", 0, 0.4666, 0.1015], ["H", "4a", 0, 0.4892, 0.2582], ["H", "8b", 0.1914, 0.1088, 0.5355]], "relaxed_in": "r²SCAN", "starting_structure": "a calculated one from the Materials Project"}, "values": {"host_band_gap_eV": 6.14, "stable_charges": [2, 0], "further_charges_may_be_stable": true, "transition_levels": [{"charges": "+2/0", "above_valence_band_eV": 3.18, "below_conduction_band_eV": 2.96}]}, "ground_state": {"method": "r²SCAN", "program": "our DFT code", "energy_above_hull_meV_per_atom": 0, "magnetic_order": "none"}, "notes_on_the_results": {"notes": ["Charges from +2 to 0 were calculated, in a supercell of 72 atoms whose images lie 10.3 Å apart. There, at one mean-value k-point, away from Γ, VASP relaxed eight defect structures with PBEsol, and then, with r²SCAN, the best at each charge that the defect held. A relaxation stops, often at its first step in the second functional, once it is predicted to gain under 4 meV more in the first or 8 meV in the second, and that gain is counted. One that runs out of steps may have up to 50 meV left. The size correction (after Kumagai and Oba) uses a static permittivity of 5.1 to 8.0 by axis. Of two sites it is on the one that is lowest at a charge of +2, by 0.33 eV in PBEsol. Its other charges were started only there, and on another site its levels may differ.", "VASP then ran HSE06 on three of the defect's structures and on the perfect cell, with the atoms held. Those are the states that were stable in r²SCAN or might become so, and the hybrid hasn't tested any other charge. The valence-band top is the perfect cell's highest level, moved by r²SCAN's step from its k-point to the true top, and the gap of 6.1 eV is HSE06's by our DFT code.", "As the Fermi level rises through the gap, the defect's charge goes from +2 to 0. (+2/0) lies 3.18 eV above the valence-band top and 2.96 eV below the conduction-band bottom. It takes more than one electron at once (negative U), and there the charge +1 lies 0.99 eV higher. No negative state was found to be stable in the gap.", "Counting from the valence-band top, the study from r²SCAN's energies, in the same gap, has (+2/0) at 3.01 eV.", "At a charge of +2, one H atom nearby moves 2.5 Å away from the site, and then has 1 O at 1.00 Å. At a charge of 0, one H atom nearby moves 1.7 Å, into the empty site, and then has 3 H at 1.52 to 1.65 Å.", "At a charge of +2, HSE06 leaves a force of 0.7 eV/Å, net of any in the perfect cell, on an atom, so that state might gain up to some tenths of an eV by relaxing.", "No run was made at a negative charge, since the search stops where PBEsol shows no level of the defect's own for more electrons, so such a state isn't ruled out.", "At a charge of 0 it has in effect become H on O's site beside a vacancy of H. No barrier to that change was calculated, so a plain vacancy may persist, with other levels. Only the nearest neighbours are listed, so longer bonds may be left out.", "HSE06 often makes so wide a gap too narrow, by a few tenths of an eV or, in the widest, by over 2 eV, so levels may lie further from one edge or both than is given, and one just inside the true gap may be missed.", "Another form of this crystal is 1 meV per atom lower, so this one may be unstable to a distortion that this supercell can't hold."]}, "run_times": {"this_property": ["Our DFT code, r²SCAN single point (12 atoms, 80 k-points): 7 s on 4 vCPUs (Intel Xeon).", "Our DFT code, HSE06 single point with band energies (12 atoms, 48 k-points, bands at 1 k-point): 20 s on 16 vCPUs (Intel Xeon).", "Our DFT code, r²SCAN single point with band energies (12 atoms, 144 k-points, bands at 4 k-points): 13 s on 4 vCPUs (Intel Xeon).", "Our DFT code, r²SCAN DFPT Γ-point phonons, permittivity and Born charges with their ground state (12 atoms, 80 k-points, further k-points of its own for the field's response): 17 s on 16 vCPUs (AMD EPYC).", "pydefect, finite-size charge corrections, 10 runs: 2 to 3 s each on 4 vCPUs, summing to 21 s.", "Its runs, timed or not, include those on the perfect crystal, and the semilocal search for the defect's structures."]}}